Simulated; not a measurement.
{"formula": "Pb2SnAs2S6", "space_group": "P-3", "property": "spin–orbit splittings at the band edges", "method": {"name": "r²SCAN with spin–orbit coupling", "program": "dft", "known_error": "In our tests on 11 semiconductors with no atom heavier than tellurium, r²SCAN's split-off energies were typically 5% under the measured ones (in Carrier and Wei, arXiv:cond-mat/0403409), while its gaps are usually too narrow, and its spin splittings have had only one test against measurement (Sakano et al., arXiv:1205.3005)."}, "notes": ["The bands, and so the gap, were made self-consistent with spin–orbit coupling, with no atom moved.", "The crystal has an inversion, which with time reversal keeps every level twofold, so no band's spins are split.", "Coordinates of k are in the reciprocal axes of the conventional cell.", "The remaining notes are on the crystal's structure and ground state.", "Without spin–orbit coupling, the gap in r²SCAN+rVV10 of a compound of Pb, Bi or Po can be far wider than the real one, as it is in PbTe and Bi₂Te₃.", "With spin–orbit coupling a gap in r²SCAN+rVV10 is usually too narrow, so it needn't be nearer the real one than the gap without."], "structure": {"cell": {"a": 6.931, "c": 6.757}, "sites": [["Pb", "2d", "1/3", "2/3", 0.3862], ["Sn", "1a", 0, 0, 0], ["As", "2d", "1/3", "2/3", 0.8959], ["S", "6g", 0.0957, 0.3548, 0.729]], "relaxed_in": "r²SCAN+rVV10", "starting_structure": "a calculated one from the Alexandria database"}, "values": {"r²SCAN_gap_without_the_coupling_eV": 0.96, "r²SCAN_gap_with_the_coupling_eV": 0.68, "valence_top_at": "Γ", "conduction_bottom_at": "near k = (0.33, 0.33, 0.04)", "valence_spin_splitting_meV": 0, "valence_spin_splitting_coefficient_α_eV_Å": 0, "conduction_spin_splitting_meV": 0, "conduction_spin_splitting_coefficient_α_eV_Å": 0}, "ground_state": {"method": "r²SCAN+rVV10", "program": "dft", "energy_above_hull_meV_per_atom": 78, "magnetic_order": "none"}, "notes_on_the_results": {"notes": ["Without the coupling, neither edge is a threefold level that lies clear of the other bands, so no split-off energy is given."]}, "run_times": {"this_property": ["r²SCAN single point, 2 runs (11 atoms): 9 s (4×4×4 k-mesh) and 15 s (150 k-points) on 4 vCPUs (Intel Xeon).", "r²SCAN single point with band energies, 3 runs (11 atoms, 4×4×4 k-mesh): from 15 s (bands at 30 k-points) to 20 s (bands at 48 k-points) on 4 vCPUs (Intel Xeon), summing to 55 s.", "r²SCAN+SOC single point with band energies (11 atoms, 4×4×4 k-mesh, with a search for the band edges over many further k-points): 23 s on 16 vCPUs (Intel Xeon).", "Together these used 11 vCPU-minutes."]}}